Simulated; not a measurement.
{"formula": "BaSnO3", "space_group": "Pm-3m", "property": "the elastic constants, and the bulk, shear and Young's moduli", "method": {"name": "small strains, starting from the crystal as relaxed in BLYP", "program": "our DFT code", "run_in": "BLYP", "as_run": ["Our DFT code strained the relaxed crystal, in BLYP."], "in_general": "The cell is strained slightly along each independent direction, its atoms are relaxed, and the elastic constants are read from the stresses, in the ground state's own method and magnetic order. The moduli are Hill's means for a dense polycrystal at 0 K. They say how a perfect crystal gives at first, and nothing of when it yields or breaks. Our DFT code, VASP or ABINIT gives the forces and stresses, and our own scripts fit the constants to them. Outside our DFT code they also relax the atoms, and they correct VASP's stress for its cutoff."}, "notes": ["Our DFT code strained the relaxed crystal, in BLYP."], "values": {"bulk_modulus_in_GPa": 120, "shear_modulus_in_GPa": 82, "Young's_modulus_in_GPa": 201}, "structure": {"cell": {"a": 4.228}, "sites": [["Ba", "1a", 0, 0, 0], ["Sn", "1b", 0.5, 0.5, 0.5], ["O", "3c", 0, 0.5, 0.5]], "relaxed_in": "BLYP", "starting_structure": "a measured one from the Crystallography Open Database"}, "notes_on_the_results": {"notes": ["Elastic constants in GPa (atoms relaxed under strains of about 2%): C₁₁ = 223, C₁₂ = 69.2, C₄₄ = 86.0.", "A polycrystal, by Hill's mean: bulk modulus 120 GPa, shear modulus 82.2 GPa, Young's modulus 201 GPa, Poisson's ratio 0.22."]}, "run_times": {"this_calculation": ["Our DFT code, BLYP relaxation in a fixed cell for the elastic constants, 2 runs (5 atoms, 16×16×16 k-mesh, 1 step): 7 s each on 16 vCPUs (Intel Xeon)."]}}